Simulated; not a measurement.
{"formula": "Ti2BiS", "space_group": "R-3m", "property": "plasma frequency and Fermi velocity", "method": {"name": "r²SCAN", "program": "The DFT code and BoltzTraP2 26.3.1", "known_error": "In our tests on 28 metals, its plasma frequencies missed the measured ones by 13% in the median and were mostly too high, most of all in the magnets Fe and FeSn, at 1.7 and 2.6 times the measured."}, "notes": ["BoltzTraP2 interpolated the bands from 290 irreducible k-points. The sums over the Fermi surface are at 300 K, without spin–orbit coupling. The plasma frequency is Drude's, unscreened. All electrons are taken to have one mean free path λ, which isn't calculated. Correlations that make electrons heavier are left out."], "structure": {"cell": {"a": 3.654, "c": 19.441}, "sites": [["Ti", "6c", 0, 0, 0.2256], ["Bi", "3a", 0, 0, 0], ["S", "3b", 0, 0, 0.5]], "relaxed_in": "r²SCAN", "starting_structure": "a calculated one from the Alexandria database"}, "values": {"plasma_frequency_eV": 3.54, "rms_fermi_velocity_1e5_m_per_s": 3.37, "resistivity_times_mean_free_path_1e-16_ohm_m2": 14.5, "lowest_plasma_frequency_eV": 2.7, "highest_plasma_frequency_eV": 3.89, "resistivity_times_mean_free_path_along_best_axis_1e-16_ohm_m2": 12.4, "resistivity_times_mean_free_path_along_worst_axis_1e-16_ohm_m2": 21.8}, "ground_state": {"method": "r²SCAN", "program": "dft", "energy_above_hull_meV_per_atom": 97, "magnetic_order": "none"}, "notes_on_the_results": {"notes": ["The plasma frequency is 3.89 eV in the ab plane and 2.70 along c, with a root mean square of 3.54. On their own k-mesh, these sums have 0.79 states per eV and atom at the Fermi level.", "The resistivity times λ is 12.4 × 10⁻¹⁶ Ω m² in the ab plane and 21.8 along c, with a harmonic mean of 14.5."]}, "run_times": {"this_property": ["r²SCAN single point with band energies, 3 runs (4 atoms, 578 k-points): from 10 s (bands at 132 k-points) to 14 s (bands at 320 k-points) on 4 vCPUs (Intel Xeon), summing to 38 s.", "BoltzTraP2, band interpolation and Boltzmann transport, 2 runs (4 atoms, 3 bands): 4 s (132 irreducible k-points) and 4 s (290 irreducible k-points) on 4 vCPUs (AMD EPYC).", "Together these used 3.1 vCPU-minutes."]}}